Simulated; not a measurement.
{"formula": "SrMgPt2Sn", "space_group": "I-4m2", "property": "Bader charges", "method": {"name": "r²SCAN, with Bader's analysis of the density", "program": "our DFT code", "known_error": "In our tests on over 100 crystals, our DFT code's and VASP's mean charges of an element differed by 0.01 e in the median, and by about 0.3 e at most, in perchlorates, where our DFT code's match a calculation with all the electrons."}, "notes": ["A Bader charge is not an oxidation state: in a salt it's usually smaller, and in an alloy it also counts how the atoms share the space.", "Our own script averages the atoms' charges, and gives any maximum of the density on a bond between two like atoms of a non-metal or metalloid to those atoms.", "Electrons between the atoms, as in an electride, count as an atom's unless the density has a maximum there.", "The values leave out spin–orbit coupling."], "values": {"mean_charges_e": {"Sr": 1.44, "Mg": 1.57, "Pt": -1.64, "Sn": 0.28}, "mean_basin_volumes_Å3": {"Sr": 18.8, "Mg": 6.3, "Pt": 31.4, "Sn": 23.2}}, "structure": {"cell": {"a": 4.36, "c": 11.678}, "sites": [["Sr", "2a", 0, 0, 0], ["Mg", "2c", 0, 0.5, 0.25], ["Pt", "4e", 0, 0, 0.3867], ["Sn", "2d", 0, 0.5, 0.75]], "relaxed_in": "r²SCAN", "starting_structure": "a calculated one from the Alexandria database"}, "ground_state": {"method": "r²SCAN", "program": "our DFT code", "energy_above_hull_meV_per_atom": 48, "magnetic_order": "none"}, "run_times": {"this_property": ["Our DFT code, r²SCAN single point with Bader charges (5 atoms, 864 k-points): 22 s on 4 vCPUs (AMD EPYC)."]}}